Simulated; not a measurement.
{"series": "Guests put into the same voids of amorphous W₃₉Si₂₃N₃₈, in which only the guest changes", "guest": "Rh", "host": "amorphous W₃₉Si₂₃N₃₈", "what": "One extra Rh atom, put in turn into each cell's roomiest void and the roomiest that lies 4.5 Å or more from that, and the lowest way that was found out of the place in which it comes to rest. That can be the site of a host atom, which it has pushed away. These are single hops, often uphill or with neighbours moving too, and not a path across the film.", "method": "Plane-wave PAW DFT in our DFT code, in neutral cells at the host's own lattice, with a Gaussian smearing of 0.1 eV and no vibrational terms. r²SCAN relaxed the atoms to about 0.025 eV/Å, and ran climbing-image elastic bands to 0.06, at the one k-point (¼, ¼, ¼) and without the program's default test that a top has only one unstable direction. Its energies are single points with a search for lower electronic states, on a shifted 2×2×2 mesh, with a smooth cutoff centred on 510 eV, and are extrapolated to no smearing. PBEsol and RPBE have the same structures, scaled to the host's volume in that functional, with no relaxation or search of their own, so a very low barrier can come out negative. They start from r²SCAN's state, or for a foreign guest from V to Ni afresh, with a moment on it.", "search": "The learned potential PET-MAD-S 1.6 let the guest fall, up to six times, to any lower state that it found within 2 Å or behind a barrier under 0.3 eV. It then pulled it in up to 16 directions until it rested in a well 2 Å or more away, and relaxed up to six of those paths. r²SCAN ran up to four of the lowest. From r²SCAN's start, another learned potential then made bands to up to 32 points around the guest, and r²SCAN ran up to three of the lowest. Where r²SCAN met a lower start, both searches proposed again from there, for up to six rounds in all. r²SCAN's lowest band from the last start that moves the guest 1.8 Å or more is given, with any that ends in a well preferred.", "definitions": "The solution energy is the cell's with the guest, less the host's and that of an atom of the guest's element. Where the host relaxed to a lower state once the guest was taken out, that state is the reference (host_settled_by_eV). The barrier is the path's top over its start, and the top over the element is the sum of those two. Any settling of the glass along the path counts in its top and end. Where the guest's resting place includes the chief moves of a still lower state, which the same cell reached once a guest was taken out in another run, that one is the reference (host_settled_in_another_run_by_eV). An element's reference is its crystal, relaxed in each functional: face-centred cubic Rh. A rate is (kT/h) exp(−barrier/kT), with that prefactor assumed, for a guest that is already at the start. It ignores the hop back, and so is no rate of diffusion. Neighbours lie within 0.45 Å of the sum of the two covalent radii. Charges and volumes are Bader's, and are null where the program warned of unstable basins at or beside the guest, and for Be, whose charges proved erratic. Moments are Hirshfeld's, and in a host that is otherwise no magnet a small one on the cell alone may be an artefact. atoms_near lists those within 3.6 Å of the guest, by their x, y and z from it in Å. band is at the one k-point, and gives each image's distance of the guest from its start in Å, and its energy in eV. Of the other bands, an unfinished one was usually stopped as too high, so its top is no saddle, and one to no well ends under 0.05 eV below its top. band's_warnings are the program's own codes. estimated_change_at_a_relaxed_volume_eV comes from the pressures and the bulk modulus, and isn't included in any value.", "lab_check": "This missed its check. It rests on three loose measurements of Cu's activation energy, with a mark of 25% on average. The last probably includes the energy of solution, and our mean top over the element is 58% under it. We found no value that we could use for amorphous Ta–N, Ta–Si–N, Ti–Si–N, W–N or a carbide. In 32 scored cases in metallic glasses the same barrier was on average 53% off, and too low in all. So these single hops' barriers and rates shouldn't be taken for those of long-range diffusion. No solution energy was checked.", "known_errors": "Sites differ, so in nitrides and carbides a case's mean solution energy has a standard error of about 0.24 eV (34% of its typical size), and its mean barrier one of 0.23 eV (18%). In other hosts those are 0.16 eV (26%) and 0.18 eV (16%). A missed path leaves a barrier too high, and a missed site leaves a solution energy too high and usually its barrier too low. A settling of the glass that no run exposed counts as binding, and leaves a solution energy too low. The later rounds of the search lowered the first round's top by over 0.1 eV in 161 of 791 voids. In 5% of hops the motion across the top is chiefly the host's, so the barrier of the guest's own step may differ. In 15 cases, a search twice as hard from another seed moved 90 solution energies by a mean of 0.24 eV (31% of their mean size): 22 down and 14 up by over 0.1 eV, and at worst by 2.0. It moved 88 barriers by a mean of 0.29 eV (22% of their mean size): 22 down and 24 up by over 0.1 eV, and at worst by 2.5. It moved those 15 cases' mean barriers by a mean of 0.16 eV (12% of their mean size). Going from the one k-point to the mesh moved 1309 barriers of voids and vacancies by a mean of 0.05 eV (5% of their mean size), and a 3×3×3 mesh then moved 16 voids' barriers by a mean of 0.02 eV (1% of their mean size). VASP's r²SCAN, on the same structures, differed from 23 barriers by a mean of 0.005 eV (0.5% of their mean size). The test of a top's order left 13 voids' barriers unchanged, 12 of them in metallic glasses. Three more, in trial cells of nitrides, gave no comparison, as the repeat found a lower start. No larger cell was tried.", "the_host": {"cells": "3 periodic cells with no surface, chosen from four or five for a low energy and no strong Bragg peak, though so small a cell can be partly ordered or demixed. Learned potentials quenched them from the melt (NEP89, under 1 GPa, at about 7 and 30 K/ps), with springs to keep hot anions from pairing. The learned PET-MAD-S 1.6 annealed each briefly and kept whichever of 330 or more local disturbances, swaps of unlike atoms among them, lowered it, and r²SCAN relaxed it to about zero stress. Such a glass can still settle further, and a deposited film can be more porous, less pure or crystalline.", "atoms_in_a_cell": {"N": 43, "Si": 26, "W": 43}, "in_r²SCAN_without_spin": {"density_g_cm3": 10.99, "one_cell's_rough_bulk_modulus_GPa": 190, "states_at_the_Fermi_level_per_eV_and_atom": 0.27, "mean_Bader_charges_e": {"N": -1.89, "Si": 1.61, "W": 0.91}}}, "over_the_voids": {"solution_energy_eV": {"count": 6, "mean": {"r²SCAN": -0.12, "PBEsol": -0.28}, "r²SCAN's_range": [-1.61, 1.25], "r²SCAN's_standard_error": 0.4, "methods'_agreement_beyond_0.05_eV": {"on_each_member's_sign": {"agree": 5, "disagree": 0, "too_close_to_tell": 1}, "on_each_pair's_order": {"agree": 15, "disagree": 0}}}, "barrier_eV": {"count": 6, "mean": {"r²SCAN": 1.52, "PBEsol": 1.5, "RPBE": 1.4}, "r²SCAN's_range": [0.94, 2.3], "r²SCAN's_standard_error": 0.18, "methods'_agreement_beyond_0.05_eV": {"on_each_member's_sign": {"agree": 6, "disagree": 0}, "on_each_pair's_order": {"agree": 13, "disagree": 2}}}, "top_over_the_element_eV": {"count": 6, "mean": {"r²SCAN": 1.39, "PBEsol": 1.22, "RPBE": 1.41}, "r²SCAN's_range": [0.69, 2.19], "r²SCAN's_standard_error": 0.23, "methods'_agreement_beyond_0.05_eV": {"on_each_member's_sign": {"agree": 6, "disagree": 0}, "on_each_pair's_order": {"agree": 13, "disagree": 2}}}}, "voids": [{"cell": 1, "solution_energy_eV": {"r²SCAN": 0.55, "PBEsol": 0.45, "RPBE": 0.45}, "barrier_eV": {"r²SCAN": 1.4, "PBEsol": 1.26, "RPBE": 1.32}, "top_over_the_element_eV": {"r²SCAN": 1.95, "PBEsol": 1.71, "RPBE": 1.77}, "end_over_start_eV": {"r²SCAN": -0.79, "PBEsol": -0.99, "RPBE": -0.54}, "log10_of_the_hop's_rate_per_s": {"100 °C": {"r²SCAN": -6.1, "PBEsol": -4.2, "RPBE": -4.9, "spread": 1.9}, "400 °C": {"r²SCAN": 2.6, "PBEsol": 3.7, "RPBE": 3.3, "spread": 1.1}}, "host_settled_in_another_run_by_eV": {"r²SCAN": 0.94}, "in_r²SCAN": {"start's_distance_from_the_void_Å": 1.6, "at_the_start": {"neighbours": {"N": {"count": 2, "shortest_Å": 2.02, "mean_Å": 2.05}, "Si": {"count": 1, "shortest_Å": 2.52, "mean_Å": 2.52}, "W": {"count": 5, "shortest_Å": 2.46, "mean_Å": 2.86}}, "charge_e": -0.12, "volume_Å³": 18.0, "moment_μB": 0.0, "atoms_near": "N 1.02 0.47 1.68; N -1.37 -0.72 -1.38; W -1.59 -1.83 0.40; Si -2.16 0.79 -1.03; W 0.88 -1.92 1.83; W 1.52 -2.11 -1.09; W -0.62 1.49 2.39; N 2.45 -1.84 0.56; Si 2.37 1.51 1.42; N 2.00 2.53 0.05; Si -0.75 -1.08 -2.97; W -1.63 2.90 0.00"}, "host_atoms_displaced_over_1_Å_at_the_start": {"W": 2}, "rise_in_the_cell's_pressure_on_insertion_GPa": 2.51, "estimated_change_at_a_relaxed_volume_eV": {"solution_energy": -0.24, "barrier": 0.03}, "at_the_top": {"neighbours": {"Si": {"count": 1, "shortest_Å": 2.24, "mean_Å": 2.24}, "W": {"count": 6, "shortest_Å": 2.39, "mean_Å": 2.74}}, "charge_e": -0.87, "volume_Å³": 18.2, "moment_μB": 0.0}, "moving_most_across_the_top": "the guest", "at_the_end": {"neighbours": {"N": {"count": 1, "shortest_Å": 2.04, "mean_Å": 2.04}, "Si": {"count": 2, "shortest_Å": 2.33, "mean_Å": 2.46}, "W": {"count": 7, "shortest_Å": 2.52, "mean_Å": 2.83}}, "charge_e": -0.74, "volume_Å³": 17.3, "moment_μB": 0.0}, "jump_Å": 2.79, "neighbours_left_behind": 4, "other_atoms_that_moved_over_1_Å": ["W 1.8"], "band": [[0.0, 0.0], [0.5, 0.49], [1.1, 1.04], [1.1, 1.1], [1.1, 1.2], [1.1, 1.16], [1.2, 1.18], [1.7, 1.39], [2.3, 0.74], [2.6, -0.44], [2.8, -0.72]], "other_bands'_tops_eV": ["1.58 (unfinished)", "1.60 (unfinished)", "2.06 (unfinished)", "2.48 (unfinished)"], "moved_with_spin": false, "rise_in_the_cell's_pressure_from_start_to_top_GPa": -0.21}}, {"cell": 1, "solution_energy_eV": {"r²SCAN": -1.61, "PBEsol": -1.41, "RPBE": -1.19}, "barrier_eV": {"r²SCAN": 2.3, "PBEsol": 2.16, "RPBE": 2.15}, "top_over_the_element_eV": {"r²SCAN": 0.69, "PBEsol": 0.76, "RPBE": 0.96}, "end_over_start_eV": {"r²SCAN": 2.1, "PBEsol": 1.89, "RPBE": 1.94}, "log10_of_the_hop's_rate_per_s": {"100 °C": {"r²SCAN": -18.2, "PBEsol": -16.3, "RPBE": -16.2, "spread": 2.0}, "400 °C": {"r²SCAN": -4.1, "PBEsol": -3.0, "RPBE": -3.0, "spread": 1.1}}, "host_settled_by_eV": {"r²SCAN": 0.05}, "in_r²SCAN": {"start's_distance_from_the_void_Å": 1.2, "at_the_start": {"neighbours": {"N": {"count": 2, "shortest_Å": 2.15, "mean_Å": 2.19}, "Si": {"count": 3, "shortest_Å": 2.31, "mean_Å": 2.38}, "W": {"count": 3, "shortest_Å": 2.94, "mean_Å": 3.2}}, "charge_e": -0.63, "volume_Å³": 21.0, "moment_μB": 0.0}, "host_atoms_displaced_over_1_Å_at_the_start": {"N": 4, "Si": 1}, "rise_in_the_cell's_pressure_on_insertion_GPa": 0.31, "estimated_change_at_a_relaxed_volume_eV": {"solution_energy": -0.03, "barrier": 0.05}, "at_the_top": {"neighbours": {"N": {"count": 2, "shortest_Å": 2.25, "mean_Å": 2.29}, "Si": {"count": 2, "shortest_Å": 2.27, "mean_Å": 2.5}, "W": {"count": 1, "shortest_Å": 3.3, "mean_Å": 3.3}}, "charge_e": -0.3, "volume_Å³": 22.8, "moment_μB": 0.0, "atoms_near": "N 0.32 -2.11 -0.69; Si -2.09 -0.51 0.71; N 0.91 1.02 1.88; Si 1.96 -1.90 -0.11; N -1.95 0.45 2.21; N 2.24 -1.56 1.52; N 2.86 -0.79 -1.08; N -2.03 -2.30 1.00; Si -0.63 -3.17 0.34; W -0.20 0.09 3.29; Si 1.17 0.57 -3.05; N 0.92 3.21 0.19; Si 0.86 2.75 1.84; Si 0.29 -2.34 -2.50; N -0.94 3.05 -1.54"}, "moving_most_across_the_top": "the guest", "at_the_end": {"neighbours": {"N": {"count": 2, "shortest_Å": 2.05, "mean_Å": 2.16}, "Si": {"count": 2, "shortest_Å": 2.34, "mean_Å": 2.44}, "W": {"count": 3, "shortest_Å": 2.82, "mean_Å": 3.14}}, "charge_e": -0.12, "volume_Å³": 21.0, "moment_μB": 0.0}, "jump_Å": 2.24, "neighbours_left_behind": 7, "other_atoms_that_moved_over_1_Å": ["Si 1.4"], "band": [[0.0, 0.0], [0.4, 0.87], [0.7, 1.12], [1.0, 0.74], [1.3, 0.51], [1.2, 1.52], [1.6, 2.38], [2.2, 2.16]], "other_bands'_tops_eV": ["2.46", "2.46", "2.49", "3.53 (unfinished)", "3.58 (unfinished)", "5.22 (unfinished)"], "moved_with_spin": false, "rise_in_the_cell's_pressure_from_start_to_top_GPa": -0.57}}, {"cell": 2, "solution_energy_eV": {"r²SCAN": -0.32, "PBEsol": -0.54, "RPBE": -0.18}, "barrier_eV": {"r²SCAN": 1.53, "PBEsol": 1.65, "RPBE": 1.52}, "top_over_the_element_eV": {"r²SCAN": 1.21, "PBEsol": 1.11, "RPBE": 1.34}, "end_over_start_eV": {"r²SCAN": 0.86, "PBEsol": 0.92, "RPBE": 0.82}, "log10_of_the_hop's_rate_per_s": {"100 °C": {"r²SCAN": -7.8, "PBEsol": -9.4, "RPBE": -7.6}, "400 °C": {"r²SCAN": 1.7, "PBEsol": 0.8}}, "in_r²SCAN": {"at_the_start": {"neighbours": {"N": {"count": 2, "shortest_Å": 2.2, "mean_Å": 2.25}, "Si": {"count": 3, "shortest_Å": 2.26, "mean_Å": 2.44}, "W": {"count": 5, "shortest_Å": 2.78, "mean_Å": 3.06}}, "charge_e": -0.41, "volume_Å³": 18.4, "moment_μB": 0.0, "atoms_near": "N -1.08 1.24 -1.46; Si -1.27 -1.66 0.86; N 1.34 -0.06 -1.88; Si 1.81 0.40 1.68; Si -0.27 0.15 -2.55; N 0.38 1.38 2.26; W 2.50 -1.08 -0.53; W 1.08 -2.06 1.64; W -0.71 -2.66 -1.32; Si -0.37 0.02 3.11; N -1.25 -1.25 -2.69; W 0.08 2.97 -1.45; W 2.40 1.57 -1.66; N -0.81 3.43 0.20"}, "host_atoms_displaced_over_1_Å_at_the_start": {}, "rise_in_the_cell's_pressure_on_insertion_GPa": 0.17, "estimated_change_at_a_relaxed_volume_eV": {"solution_energy": 0.0, "barrier": -0.01}, "at_the_top": {"neighbours": {"N": {"count": 2, "shortest_Å": 2.15, "mean_Å": 2.15}, "Si": {"count": 4, "shortest_Å": 2.16, "mean_Å": 2.76}, "W": {"count": 1, "shortest_Å": 3.42, "mean_Å": 3.42}}, "charge_e": -0.32, "volume_Å³": 20.6, "moment_μB": 0.0, "atoms_near": "N 0.55 1.11 -1.75; Si 0.39 -2.02 0.65; N -2.11 -0.02 0.46; Si -1.00 1.81 -2.10; Si -2.30 1.69 0.80; Si -2.03 -1.37 1.67; N 1.99 1.17 2.00; Si 1.38 -0.01 -2.76; Si 1.23 -0.21 2.83; N 0.41 -1.43 -2.90; N 0.79 3.21 0.02; N -2.20 2.38 -0.84; N -0.43 -0.44 3.30; W 0.89 -2.90 -1.58; Si -3.24 -1.05 -0.51; N -1.34 2.63 1.85; N 2.93 -0.26 -2.03"}, "moving_most_across_the_top": "the guest", "at_the_end": {"neighbours": {"N": {"count": 3, "shortest_Å": 2.15, "mean_Å": 2.2}, "Si": {"count": 4, "shortest_Å": 2.24, "mean_Å": 2.64}, "W": {"count": 2, "shortest_Å": 2.69, "mean_Å": 2.73}}, "charge_e": -0.28, "volume_Å³": 18.5, "moment_μB": 0.0}, "jump_Å": 2.34, "neighbours_left_behind": 6, "other_atoms_that_moved_over_1_Å": [], "band": [[0.0, 0.0], [0.5, 0.37], [1.1, 1.23], [1.6, 1.58], [1.9, 1.42], [2.1, 1.13], [2.3, 0.91]], "other_bands'_tops_eV": ["1.58", "1.58", "1.69", "1.69", "2.53 (unfinished)"], "moved_with_spin": false, "rise_in_the_cell's_pressure_from_start_to_top_GPa": 0.29}}, {"cell": 2, "solution_energy_eV": {"r²SCAN": -0.62, "PBEsol": -0.96, "RPBE": -0.56}, "barrier_eV": {"r²SCAN": 1.63, "PBEsol": 1.73, "RPBE": 1.43}, "top_over_the_element_eV": {"r²SCAN": 1.01, "PBEsol": 0.78, "RPBE": 0.87}, "end_over_start_eV": {"r²SCAN": 1.15, "PBEsol": 1.23, "RPBE": 0.94}, "log10_of_the_hop's_rate_per_s": {"100 °C": {"r²SCAN": -9.1, "PBEsol": -10.5, "RPBE": -6.4, "spread": 4.1}, "400 °C": {"r²SCAN": 1.0, "PBEsol": 0.2, "RPBE": 2.5, "spread": 2.3}}, "in_r²SCAN": {"start's_distance_from_the_void_Å": 0.3, "at_the_start": {"neighbours": {"N": {"count": 2, "shortest_Å": 2.11, "mean_Å": 2.26}, "Si": {"count": 1, "shortest_Å": 2.85, "mean_Å": 2.85}, "W": {"count": 7, "shortest_Å": 2.61, "mean_Å": 2.77}}, "charge_e": -0.41, "volume_Å³": 16.8, "moment_μB": 0.0, "atoms_near": "N -1.51 0.84 1.22; N 0.64 -1.55 1.73; W 0.62 1.51 -2.03; W -0.29 -0.08 2.62; W 0.82 -1.67 -1.90; W -0.28 2.44 1.21; Si -1.78 0.85 -2.05; N 0.92 2.69 -0.42; W 2.53 1.42 0.02; W 2.05 -2.03 0.33; W -0.60 -2.79 0.72; N -2.35 -0.82 -1.91; Si -3.10 1.12 0.56; N 3.18 -0.27 1.09; N 1.45 -0.07 -3.13; N -2.86 1.79 -1.00"}, "host_atoms_displaced_over_1_Å_at_the_start": {}, "rise_in_the_cell's_pressure_on_insertion_GPa": 0.62, "estimated_change_at_a_relaxed_volume_eV": {"solution_energy": -0.01, "barrier": -0.05}, "at_the_top": {"neighbours": {"N": {"count": 1, "shortest_Å": 1.97, "mean_Å": 1.97}, "Si": {"count": 1, "shortest_Å": 2.87, "mean_Å": 2.87}, "W": {"count": 8, "shortest_Å": 2.45, "mean_Å": 2.96}}, "charge_e": -0.3, "volume_Å³": 17.4, "moment_μB": 0.0, "atoms_near": "N -1.36 1.00 -1.01; W 2.01 -0.42 -1.35; W -0.45 -2.06 -1.43; W 0.30 -1.58 1.99; W -2.82 -0.17 -0.41; Si -0.59 2.55 -1.17; Si -1.88 -2.20 0.77; W -1.00 0.15 -2.87; N -0.39 2.13 2.25; N 1.82 -0.34 2.63; W 1.83 -2.81 -0.04; N -2.93 1.12 1.32; W 3.15 -0.71 1.12; W -2.32 -0.41 2.54; Si -1.94 2.52 1.55"}, "moving_most_across_the_top": "the guest", "at_the_end": {"neighbours": {"N": {"count": 1, "shortest_Å": 1.95, "mean_Å": 1.95}, "Si": {"count": 1, "shortest_Å": 2.47, "mean_Å": 2.47}, "W": {"count": 7, "shortest_Å": 2.47, "mean_Å": 2.81}}, "charge_e": -0.53, "volume_Å³": 17.4, "moment_μB": 0.0}, "jump_Å": 2.74, "neighbours_left_behind": 8, "other_atoms_that_moved_over_1_Å": ["W 1.6"], "band": [[0.0, 0.0], [0.1, 0.1], [0.1, 0.23], [0.6, 0.71], [1.1, 1.09], [1.5, 1.45], [2.0], [2.5, 1.42], [2.7, 1.3]], "other_bands'_tops_eV": ["2.88", "3.80 (unfinished)", "3.80 (unfinished)"], "proposed_paths_that_gave_no_band": 1, "moved_with_spin": false, "rise_in_the_cell's_pressure_from_start_to_top_GPa": 0.87}}, {"cell": 3, "doubts": ["Some of these results are doubtful; see the notes after them."], "solution_energy_eV": {"r²SCAN": 1.25, "PBEsol": 1.14, "RPBE": 1.54}, "barrier_eV": {"r²SCAN": 0.94, "PBEsol": 0.88, "RPBE": 0.82}, "top_over_the_element_eV": {"r²SCAN": 2.19, "PBEsol": 2.02, "RPBE": 2.36}, "end_over_start_eV": {"r²SCAN": 0.08, "PBEsol": -0.03, "RPBE": -0.06}, "log10_of_the_hop's_rate_per_s": {"100 °C": {"r²SCAN": 0.2, "PBEsol": 1.0, "RPBE": 1.9, "spread": 1.7}, "400 °C": {"r²SCAN": 6.1, "PBEsol": 6.5, "RPBE": 7.0, "spread": 0.9}}, "host_settled_by_eV": {"r²SCAN": 0.65}, "in_r²SCAN": {"start's_distance_from_the_void_Å": 0.7, "at_the_start": {"neighbours": {"N": {"count": 3, "shortest_Å": 2.1, "mean_Å": 2.12}, "Si": {"count": 2, "shortest_Å": 2.7, "mean_Å": 2.79}, "W": {"count": 2, "shortest_Å": 2.57, "mean_Å": 2.87}}, "charge_e": 0.36, "volume_Å³": 17.5, "moment_μB": 0.6, "cell's_moment_μB": 0.8, "moment's_size_in_each_method_μB": {"r²SCAN": 0.6, "PBEsol": 0.2, "RPBE": 0.4}, "atoms_near": "N -0.35 -0.10 2.07; N 0.99 -0.67 -1.75; N -0.80 1.98 -0.11; W 2.33 0.49 -0.95; Si 0.77 2.45 -0.82; N -2.80 -0.06 -0.05; Si -2.32 1.46 -0.89; Si -1.28 -1.55 2.24; N 2.80 0.50 1.15; N -1.61 -2.55 0.84; W 1.51 0.20 2.78; Si 1.23 -2.39 -1.71; Si -2.79 -1.75 -0.19; Si -1.23 2.72 1.48; N 1.58 -2.02 2.33; N 2.40 -2.60 -0.54"}, "host_atoms_displaced_over_1_Å_at_the_start": {}, "rise_in_the_cell's_pressure_on_insertion_GPa": 0.27, "estimated_change_at_a_relaxed_volume_eV": {"solution_energy": -0.01, "barrier": -0.01}, "at_the_top": {"neighbours": {"N": {"count": 3, "shortest_Å": 2.06, "mean_Å": 2.19}, "Si": {"count": 2, "shortest_Å": 2.67, "mean_Å": 2.72}, "W": {"count": 3, "shortest_Å": 2.64, "mean_Å": 2.94}}, "charge_e": 0.37, "volume_Å³": 16.8, "moment_μB": 0.4, "cell's_moment_μB": 0.5, "moment's_size_in_each_method_μB": {"r²SCAN": 0.4, "PBEsol": 0.0, "RPBE": 0.0}, "atoms_near": "N -0.84 0.75 1.73; N 0.54 0.19 -2.11; N 1.00 -1.14 1.76; W 1.78 1.41 -1.35; Si -1.84 -0.65 1.83; N -2.14 -1.64 0.40; Si 0.71 -1.54 -2.17; N 2.29 1.43 0.78; W 0.95 1.14 2.41; N 1.94 -1.84 -1.08; N -0.74 -2.43 -1.98; N -1.36 2.94 -0.57; W 1.74 -2.80 0.69; N -3.32 0.86 -0.49; Si -3.32 -0.83 -0.63; W -0.97 -3.38 -0.19; Si 0.19 3.35 -1.22"}, "moving_most_across_the_top": "the guest", "at_the_end": {"neighbours": {"N": {"count": 4, "shortest_Å": 1.97, "mean_Å": 2.15}, "Si": {"count": 2, "shortest_Å": 2.54, "mean_Å": 2.66}, "W": {"count": 4, "shortest_Å": 2.73, "mean_Å": 2.9}}, "charge_e": 0.44, "volume_Å³": 15.0, "moment_μB": 0.0}, "jump_Å": 1.9, "neighbours_left_behind": 3, "other_atoms_that_moved_over_1_Å": [], "band": [[0.0, 0.0], [0.2, 0.05], [0.4, 0.29], [0.6, 0.48], [0.9, 0.71], [1.1], [1.4, 0.58], [1.6, 0.23], [0.08], [1.9, 0.07], [1.9, 0.05]], "other_bands'_tops_eV": ["0.83", "1.09 (unfinished)", "1.65 (unfinished)", "1.81 (unfinished)", "1.82 (unfinished)", "2.40 (unfinished)"], "moved_with_spin": false, "rise_in_the_cell's_pressure_from_start_to_top_GPa": 0.2}, "notes_on_the_results": {"doubts": ["The host settled by 0.7 eV around this guest, so its cell is no longer quite the one that other guests met."]}}, {"cell": 3, "doubts": ["Some of these results are doubtful; see the notes after them."], "solution_energy_eV": {"PBEsol": -0.35}, "barrier_eV": {"PBEsol": 1.32, "RPBE": 1.18}, "top_over_the_element_eV": {"PBEsol": 0.96, "RPBE": 1.19}, "end_over_start_eV": {"PBEsol": 0.71, "RPBE": 0.54}, "log10_of_the_hop's_rate_per_s": {"100 °C": {"r²SCAN": -4.5, "PBEsol": -4.9, "RPBE": -3.0, "spread": 1.9}, "400 °C": {"r²SCAN": 3.5, "PBEsol": 3.3, "RPBE": 4.3, "spread": 1.0}}, "host_settled_by_eV": {"r²SCAN": 0.65}, "in_r²SCAN": {"start's_distance_from_the_void_Å": 0.6, "at_the_start": {"neighbours": {"N": {"count": 2, "shortest_Å": 2.07, "mean_Å": 2.08}, "Si": {"count": 4, "shortest_Å": 2.31, "mean_Å": 2.58}, "W": {"count": 4, "shortest_Å": 2.65, "mean_Å": 2.7}}, "charge_e": -0.48, "volume_Å³": 15.7, "moment_μB": 0.0}, "host_atoms_displaced_over_1_Å_at_the_start": {}, "rise_in_the_cell's_pressure_on_insertion_GPa": 1.16, "estimated_change_at_a_relaxed_volume_eV": {"solution_energy": -0.06, "barrier": -0.07}, "at_the_top": {"neighbours": {"N": {"count": 1, "shortest_Å": 2.0, "mean_Å": 2.0}, "Si": {"count": 4, "shortest_Å": 2.38, "mean_Å": 2.63}, "W": {"count": 4, "shortest_Å": 2.53, "mean_Å": 2.95}}, "charge_e": -0.41, "volume_Å³": 17.0, "moment_μB": 0.0, "atoms_near": "N -0.60 0.05 1.91; Si -0.44 0.96 -2.14; Si 2.36 0.17 -0.71; W 0.79 -1.41 -1.94; N 0.65 2.32 1.12; N -1.97 1.91 0.10; Si -0.48 2.74 -0.06; Si -1.35 -2.21 -1.27; W 1.67 -2.19 0.87; N -0.26 -2.55 1.51; W -2.28 0.95 1.74; N 0.20 2.53 -1.66; Si -0.70 -1.46 2.82; W 0.53 1.46 2.96; N -2.16 1.11 -2.44; N -2.75 -2.14 -0.34; N 1.73 -2.93 -0.91"}, "moving_most_across_the_top": "the guest", "at_the_end": {"neighbours": {"N": {"count": 2, "shortest_Å": 2.06, "mean_Å": 2.17}, "Si": {"count": 1, "shortest_Å": 2.25, "mean_Å": 2.25}, "W": {"count": 5, "shortest_Å": 2.54, "mean_Å": 2.85}}, "charge_e": -0.53, "volume_Å³": 17.2, "moment_μB": 0.0}, "jump_Å": 2.61, "neighbours_left_behind": 7, "other_atoms_that_moved_over_1_Å": ["W 1.2"], "band": [[0.0, 0.0], [0.3, 0.63], [0.6, 1.17], [1.1], [1.5, 1.19], [2.0, 0.81], [2.3, 0.72], [2.6, 0.7]], "other_bands'_tops_eV": ["2.16", "2.16", "2.16", "2.55 (unfinished)"], "moved_with_spin": false, "rise_in_the_cell's_pressure_from_start_to_top_GPa": 0.79}, "notes_on_the_results": {"doubts": ["The host settled by 0.7 eV around this guest, so its cell is no longer quite the one that other guests met."]}}], "run_times": ["a search for paths on the learned potential PET-MAD-S 1.6 (113 atoms): 4,858 s on 16 vCPUs (AMD EPYC).", "r²SCAN relaxations and elastic bands in our DFT code, for a guest in a void, 24 runs (113 atoms): 27 to 98 s each on one H200.", "searches for saddles and their ends with a learned potential, and not DFT, 13 runs (113 atoms): 27 to 110 s each on one shared H100.", "a search for paths on the learned potential PET-MAD-S 1.6, 5 runs (113 atoms): 1,236 to 2,877 s each on 4 vCPUs (AMD EPYC, Intel Xeon).", "searches for lower electronic states, and single points in r²SCAN, PBEsol and RPBE, in our DFT code, 12 runs (112 to 113 atoms): 28 to 111 s each on one H200.", "r²SCAN relaxation of an element's crystal in our DFT code (1 atoms): 9 s on 8 vCPUs (AMD EPYC).", "PBEsol relaxation of an element's crystal in our DFT code (1 atoms): 7 s on 8 vCPUs (AMD EPYC).", "RPBE relaxation of an element's crystal in our DFT code (1 atoms): 9 s on 8 vCPUs (AMD EPYC).", "searches for lower electronic states, and single points in r²SCAN, PBEsol and RPBE, in our DFT code (112 atoms): 30 s on one H100."]}